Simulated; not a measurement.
{"formula": "La3Ni2Pt2Ge4", "space_group": "Immm", "property": "vacancy", "of": {"defect": "La vacancy", "site": ["La", "4j", 0.5, 0, 0.3479], "charge": 0}, "method": {"name": "r²SCAN supercell, relaxed in a fixed cell", "program": "dft", "known_error": "In 25 pure metals the vacancy's energy was 0.3 eV from the measured one on average and up to 1.1 eV off; no alloy or metallic compound was checked, and of magnetic compounds only two oxides, whose O vacancies were 0.3 and 0.9 eV too high."}, "notes": ["It is in a supercell of 55 atoms that repeats every 9.5 Å.", "In the compound the chemical potential of La is at most its element's, and wherever it is lower, the vacancy costs less by as much.", "An element's sites are numbered in the order in which the structure lists them.", "The values leave out spin–orbit coupling."], "values": {"formation_energy_with_its_atom_put_in_its_element_eV": 4.53, "the_same_with_no_atom_moved_eV": 4.65, "element_as": "double hcp La (space group P6_3/mmc)", "change_of_net_moment_muB": 0.0}, "structure": {"cell": {"a": 4.203, "b": 4.325, "c": 24.58}, "sites": [["La", "2a", 0, 0, 0], ["La", "4j", 0.5, 0, 0.3479], ["Ni", "4i", 0, 0, 0.2493], ["Pt", "4j", 0.5, 0, 0.1009], ["Ge", "4i", 0, 0, 0.4489], ["Ge", "4j", 0.5, 0, 0.2042]], "relaxed_in": "r²SCAN", "starting_structure": "a calculated one from the Open Quantum Materials Database"}, "ground_state": {"method": "r²SCAN", "program": "dft", "energy_above_hull_meV_per_atom": 9, "magnetic_order": "none"}, "notes_on_the_results": {"notes": ["Of the sites that DFT relaxed, the cheapest is La2.", "Relaxing moves the nearest atoms: 4 Ni by between 0.19 Å inwards and 0.08 Å outwards; 7 Ge by between 0.09 Å inwards and 0.10 Å outwards; 4 Pt by 0.01 Å outwards.", "The vacancy is set against the supercell relaxed without it, which lies 0.02 eV under the undistorted crystal. A learned potential (PET-OMat) gave DFT its first guesses, and found no other low minimum by pushing the atoms around this vacancy. Also relaxed: La1, 0.05 eV higher (its largest move is Ni's 0.19 Å)."]}, "run_times": {"this_property": ["The learned potential PET-OMat, relaxations of a supercell with a vacancy (54 atoms, 2 defect positions): 44 s on 16 vCPUs (AMD EPYC).", "r²SCAN relaxation in a fixed cell, 3 runs (18 k-points): from 2.0 min (55 atoms, 5 steps) to 2.9 min (54 atoms, 7 steps) on 16 vCPUs (Intel Xeon), summing to 7.1 min.", "r²SCAN single point, 10 runs: from 31 s (54 atoms, 18 k-points) to 8.1 min (55 atoms, 144 k-points) on 16 vCPUs (Intel Xeon), summing to 32 min.", "r²SCAN single point (11 atoms, 90 k-points): 46 s on 4 vCPUs (Intel Xeon).", "Together these used 11 vCPU-hours.", "Its runs, timed or not, include those on the perfect crystal, but not any shared ones behind its element's energy."]}}